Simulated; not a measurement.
{"formula": "ErPt2Si2", "space_group": "I4/mmm", "property": "plasma frequency and Fermi velocity", "method": {"name": "r²SCAN", "program": "Our DFT code and BoltzTraP2 26.3.1", "known_error": "In our tests on 28 metals, its plasma frequencies missed the measured ones by 13% in the median and were mostly too high, most of all in the magnets Fe and FeSn, at 1.7 and 2.6 times the measured."}, "notes": ["BoltzTraP2 interpolated the bands from 264 irreducible k-points. The sums over the Fermi surface are at 300 K, without spin–orbit coupling. The plasma frequency is Drude's, unscreened. All electrons are taken to have one mean free path λ, which isn't calculated. Correlations that make electrons heavier are left out.", "The remaining notes are on the crystal's structure and ground state.", "Er is calculated as trivalent, with its 4f electrons held in the core, so their moment and levels are left out. Its PAW file is pslibrary's, regenerated with an added f projector that was set by agreement with VASP.", "The ground state's values with spin–orbit coupling are our DFT code's without it, plus the changes that VASP finds in r²SCAN, since our DFT code can't add it with our PAW files that hold 4f electrons in the core."], "caution": "The crystal's structure or ground state is in some doubt; see the notes after the results.", "values": {"plasma_frequency_eV": 5.24, "rms_fermi_velocity_1e5_m_per_s": 5.86, "resistivity_times_mean_free_path_1e-16_ohm_m2": 11.1, "lowest_plasma_frequency_eV": 4.85, "highest_plasma_frequency_eV": 5.95, "resistivity_times_mean_free_path_along_best_axis_1e-16_ohm_m2": 9.08, "resistivity_times_mean_free_path_along_worst_axis_1e-16_ohm_m2": 12.5}, "structure": {"cell": {"a": 4.152, "c": 9.785}, "sites": [["Er", "2a", 0, 0, 0], ["Pt", "4d", 0, 0.5, 0.25], ["Si", "4e", 0, 0, 0.3823]], "relaxed_in": "r²SCAN", "starting_structure": "a calculated one from the Materials Project"}, "ground_state": {"method": "r²SCAN", "program": "our DFT code", "energy_above_hull_meV_per_atom": 67, "magnetic_order_without_4f_moments": "none"}, "notes_on_the_results": {"notes": ["The plasma frequency is 4.85 eV in the ab plane and 5.95 along c, with a root mean square of 5.24. On their own k-mesh, these sums have 0.52 states per eV and atom at the Fermi level.", "The resistivity times λ is 12.5 × 10⁻¹⁶ Ω m² in the ab plane and 9.08 along c, with a harmonic mean of 11.1.", "The remaining notes are on the crystal's structure and ground state.", "The crystal lies 67 meV per atom above another structure of this formula, one from the Materials Project in space group P4/nmm."]}, "run_times": {"this_property": ["Our DFT code, r²SCAN single point with band energies, 3 runs (5 atoms, 512 k-points): from 11 s (bands at 89 k-points) to 19 s (bands at 320 k-points) on 4 vCPUs (AMD EPYC), summing to 46 s.", "BoltzTraP2, band interpolation and Boltzmann transport, 2 runs (5 atoms, 4 bands): 9 s (264 irreducible k-points) and 11 s (89 irreducible k-points) on 4 vCPUs (AMD EPYC).", "Together these used 4.4 vCPU-minutes."]}}